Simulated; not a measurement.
{"formula": "Pt9AgIn2", "space_group": "P4/mmm", "property": "orbital make-up of the electronic states", "method": {"name": "r²SCAN, with Löwdin's projections of the states", "program": "our DFT code", "known_error": "In our tests on 61 crystals, our DFT code and VASP agreed within 0.05 eV on a centre and 1 point on a share nine times in ten, but another choice of orbitals often changes a share by 10 to 60% of itself, and typically moves a centre by 0.1 eV, or by 0.3 for an early metal's d and 0.7 for a metal's p."}, "notes": ["Our DFT code projects the states on free atoms' orbitals, made orthogonal by Löwdin's method, and our own script averages over energy, so counts and shares are approximate.", "A shell's centre is the mean energy of the middle 80% of its filled states, over all its element's atoms, and its marks are the means around their 10% and 90% points. Its count includes its share of the bonds, so a formally empty shell has one too.", "Energies are from the Fermi level, and states are counted down to −12 eV, or −17 for In 5s and In 5p. A shell may have gaps between its marks, so its centre is a mean and needn't be a level. Weight in a distant band can pull a mark far out, and the centre too.", "Densities of states are of both spins, and are converged to about 5%, except beside narrow peaks and in dips. Those at the Fermi level are averaged over about 0.1 eV, so beside a steep edge they take in its tail.", "The rest of the states lies in shells that aren't named, such as most elements' outer s, or in no orbital, as between the atoms. Most metals' empty p shells aren't projected on, so their neighbours' counts and shares take in part of that weight.", "These states are calculated without spin–orbit coupling, which would split In 5p and Pt 5d."], "values": {"filled_shells": {"Pt 5d": {"electrons_per_atom": 9.0, "centre_eV": -3.12, "lower_mark_eV": -5.6, "upper_mark_eV": -0.9}, "Ag 4d": {"electrons_per_atom": 9.8, "centre_eV": -4.45, "lower_mark_eV": -6.0, "upper_mark_eV": -1.9}, "In 5s": {"electrons_per_atom": 1.1, "centre_eV": -6.8, "lower_mark_eV": -9.3, "upper_mark_eV": -0.9}, "In 5p": {"electrons_per_atom": 2.1, "centre_eV": -4.8, "lower_mark_eV": -7.7, "upper_mark_eV": -1.7}}, "states_at_the_fermi_level_per_eV_per_atom": 1.0, "mean_states_per_eV_per_atom_in_ranges_from_the_fermi_level": {"−1.5 to 0 eV": 1.09, "−0.3 to 0 eV": 0.88, "0 to 0.3 eV": 0.81, "0 to 1.5 eV": 0.33}, "shares_at_the_fermi_level_percent": {"Pt 5d": 80, "In 5s": 3, "In 5p": 3, "Ag 4d": 2, "the rest": 12}, "states_at_the_fermi_level_per_eV_per_atom_of_its_element": {"Pt 5d": 1.07, "Ag 4d": 0.26, "In 5s": 0.21, "In 5p": 0.15}}, "structure": {"cell": {"a": 4.011, "c": 11.938}, "sites": [["Pt", "1a", 0, 0, 0], ["Pt", "2e", 0, 0.5, 0.5], ["Pt", "2g", 0, 0, 0.3328], ["Pt", "4i", 0, 0.5, 0.1653], ["Ag", "1c", 0.5, 0.5, 0], ["In", "2h", 0.5, 0.5, 0.331]], "relaxed_in": "r²SCAN", "starting_structure": "a calculated one from the Alexandria database"}, "ground_state": {"method": "r²SCAN", "program": "our DFT code", "energy_above_hull_meV_per_atom": 31, "magnetic_order": "none"}, "notes_on_the_results": {"notes": ["Within 1.5 eV of the Fermi level the density of states, per eV and atom and averaged over about 0.1 eV, is highest (1.84) at −1.40 eV. Within 1.5 eV of the Fermi level it is lowest (0.10) at +1.20 eV."]}, "run_times": {"this_property": ["Our DFT code, r²SCAN single point with density of states (12 atoms, 243 k-points, 1,536-point k-mesh for the density of states): 21 s on 16 vCPUs (AMD EPYC)."]}}